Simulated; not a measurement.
{"formula": "Mg2Sc3TiS8", "space_group": "R-3m", "property": "refractive index and optical absorption", "method": {"name": "r²SCAN by independent particles, moved to HSE06's gap, without excitons, local fields, phonons or spin–orbit coupling", "program": "dft", "known_error": "We have no test on magnets, and in our tests on 54 other crystals with direct gaps over 1.2 eV, it missed the refractive index measured below the gap by 3% on average."}, "notes": ["HSE06 can hold up moments and open a false gap in a compound that is really a metal, as many with one d electron or a mixed valence are.", "The onsets share the error of HSE06's gap. In our tests on 44 magnetic insulators of 3d metals, HSE06 missed the measured gap, mostly an edge of absorption, by 0.7 eV on average, and was usually too wide.", "The remaining notes are on the crystal's structure and ground state.", "r²SCAN can choose the wrong magnetic order, or give one to a crystal that really has none."], "caution": "Some of these results are doubtful; see the notes after them.", "structure": {"cell": {"a": 7.519, "c": 18.199}, "sites": [["Mg", "6c", 0, 0, 0.3752], ["Sc", "9d", 0.5, 0, 0.5], ["Ti", "3a", 0, 0, 0], ["S", "6c", 0, 0, 0.242], ["S", "18h", 0.1547, 0.8453, 0.0833]], "relaxed_in": "r²SCAN", "starting_structure": "a calculated one from the Materials Project"}, "values": {"refractive_index_at_long_wavelengths": 2.38, "electronic_permittivity": 5.65, "refractive_index_at_589_nm": 3.14, "refractive_index_at_589_nm_by_polarisation": {"across c": 2.91, "along c": 3.54}, "birefringence_at_long_wavelengths": 0.078, "birefringence_at_589_nm": 0.634, "abbe_number": null, "onset_of_direct_absorption_at_1_per_μm_eV": 2.1, "onset_above_band_gap_eV": 0.37, "onset_of_direct_absorption_at_10_per_μm_eV": 2.14, "direct_absorption_at_589_nm_per_μm": 3.3, "efficiency_of_an_ideal_solar_cell_0.5_μm_thick_by_direct_absorption_percent": 12.9}, "ground_state": {"method": "r²SCAN", "program": "dft", "energy_above_hull_meV_per_atom": 23, "magnetic_order": "ferromagnetic", "kind_of_order_is_decided_in_this_method": false}, "notes_on_the_results": {"notes": ["Every transition is moved up by 1.53 eV, which makes the least direct gap 2.10 eV, as in HSE06. The band gap in HSE06 is 1.73 eV, and without phonons nothing is absorbed between the two.", "The transition across r²SCAN's least direct gap, at Γ, is forbidden or nearly so: its Kane energy 2|p|²/m is under 0.01 eV. The first transition at that point whose mean Kane energy is 1 eV or more lies 1.99 eV higher. But absorption is strong just above that gap, so the transition across the least direct gap doesn't describe the edge.", "Up to 9 eV, the mean ε₂, smoothed, has peaks of 3.3 at 2.2 eV, 6.4 at 4.7 eV and 10 at 6.9 eV.", "Light of 589 nm lies above the direct gap, so the index there is the real part of a complex one, which we haven't tested and which can change fast with the wavelength. The mean index doesn't rise from 656 nm to 486, where it is 2.62 and 2.24, so it has no Abbe number.", "Sunlight (AM1.5G) offers 21.7 mA/cm² above the band gap of 1.73 eV, of which a film 500 nm thick on a mirror, with no reflection at its front, absorbs 10.0 by direct transitions. With only the radiative loss of a perfect absorber with that gap, a film's efficiency would be 12.9%. With so indirect a gap a real film also absorbs with a phonon's help, as silicon does, and could be far more efficient. That is as uncertain as the absorption near the edge.", "The shift exceeds the gap that it corrects, so the strength of the absorption near the edge is uncertain. Where that absorption is strong, the index is uncertain too, even at long wavelengths. In a magnet one shift for all transitions is crude, and those within an ion's own shell, which colour many such crystals, are missing.", "The remaining notes are on the crystal's structure and ground state.", "The magnetic order is undecided, since the lowest states are too close to rank with confidence.", "The gap depends on the order: in r²SCAN and on the same k-points, another state, with opposed spins and no net moment, has a gap that is 0.11 eV wider.", "Calculated moments can open a gap as narrow as this crystal's in one that is really a metal, as r²SCAN's do in TaSe₂, though a real gap may also be wider."]}, "run_times": {"this_property": ["HSE06 single point with band energies (14 atoms, 3×3×3 k-mesh, bands at 4 k-points, spin-polarised): 37 s on 16 vCPUs (AMD EPYC).", "r²SCAN single point with independent-particle optics, 2 runs (14 atoms, 128 k-points, spin-polarised): 51 s (1 k-point for the optics, 41 empty bands) and 25 min (77 empty bands) on 4 vCPUs (AMD EPYC).", "Together these used 1.9 vCPU-hours."]}}